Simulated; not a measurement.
{"formula": "NdPdTl", "space_group": "P-62m", "property": "relaxed structure and formation energy", "method": {"name": "r²SCAN", "program": "our DFT code", "known_error": "On compounds of trivalent lanthanides with 4f in the core in our tests, it missed measured volumes by 1.5% and five formation enthalpies by 0.1 eV per atom on average. Its competing phases and elements may have used one too. Put on one zero, their energies agreed within 0.13 meV per atom in nine of ten, but about one magnetic run in fifty ended in another state."}, "notes": ["The values with spin–orbit coupling rest on a further run, with no atom moved. All the others leave it out. In our tests on six compounds, our DFT code and VASP differed by 0.01 eV per atom on average in the coupling's effect on the formation energy. The coupling's change in the states at the Fermi level is from a coarse mesh of k-points, which in our tests left it up to 0.06 per eV per atom off.", "The hull is built from a list of measured and predicted phases of these elements, in the same method. Most of those were relaxed by a learned potential and then loosely by DFT, which in a few left the potential's cell as it was.", "The states at the Fermi level are averaged over about 0.1 eV.", "A label such as Pd1 counts that element's sites, in the structure's order.", "Nd is calculated as trivalent, with its 4f electrons held in the core, so their moment and levels are left out. Its PAW file is pslibrary's, regenerated with an added f projector that was set by agreement with VASP.", "Holding 4f in the core leaves false steps in formation energy from one lanthanide to the next. The energy above the hull mostly cancels these steps. A frozen 4f shell overstates the lanthanides' contraction. In our r²SCAN tests against measured cells, insulators' volumes were typically 2% too large with Pr or Nd and 1 to 2% too small with Dy to Tm, against 0.5% too large with Y, La or Lu.", "Its values with spin–orbit coupling are our DFT code's without it, plus the changes that VASP finds in r²SCAN, since our DFT code can't add it with our PAW files that hold 4f electrons in the core."], "caution": "Some of these results are doubtful; see the notes after them.", "structure": {"cell": {"a": 7.91, "c": 3.911}, "sites": [["Nd", "3f", 0.4051, 0, 0], ["Pd", "1a", 0, 0, 0], ["Pd", "2d", "1/3", "2/3", 0.5], ["Tl", "3g", 0.7373, 0, 0.5]], "relaxed_in": "r²SCAN", "before_relaxation": {"source": "a measured one from the Crystallography Open Database", "space_group": "P-62m", "cell": {"a": 7.812, "c": 3.903}, "sites": [["Nd", "3f", 0.415, 0, 0], ["Pd", "1a", 0, 0, 0], ["Pd", "2d", "1/3", "2/3", 0.5], ["Tl", "3g", 0.755, 0, 0.5]]}}, "values": {"formation_energy_eV_per_atom": -0.725, "energy_above_hull_meV_per_atom": 0, "band_gap_eV": 0.0, "states_at_fermi_level_per_eV_per_atom": 0.74, "unenhanced_sommerfeld_coefficient_mJ_per_K2_per_mol_of_atoms": 1.74, "density_g_per_cm3": 10.7, "volume_Å3_per_atom": 23.54, "magnetic_order_without_4f_moments": "none", "formation_energy_with_spin_orbit_eV_per_atom": -0.743, "band_gap_with_spin_orbit_eV": 0.0, "states_at_fermi_level_with_spin_orbit_per_eV_per_atom": 0.7, "dimensions_of_bonding": 3, "is_polar": false, "nearest_neighbours_Å": {"Pd–Tl": 2.85, "Nd–Pd": 3.1}, "neighbours": {"Nd": "5 Pd (4 at 3.10 and 1 at 3.20 Å), 6 Tl (2 at 3.28 and 4 at 3.43 Å) and 2 Nd at 3.91 Å", "Pd1": "6 Tl at 2.85 Å and 3 Nd at 3.20 Å", "Pd2": "3 Tl at 2.96 Å and 6 Nd at 3.10 Å", "Tl": "4 Pd (2 at 2.85 and 2 at 2.96 Å) and 6 Nd (2 at 3.28 and 4 at 3.43 Å)"}, "shortest_distances_of_other_pairs_Å": {"Tl–Tl": 3.6, "Pd–Pd": 3.91}, "lowest_mixture_of_other_formulas": [{"formula": "Nd2Pd2Tl", "space_group": "P4/mbm", "share_of_atoms": 0.556, "formation_energy_eV_per_atom": -0.804, "structure_is_by_analogy": true}, {"formula": "NdTl3", "space_group": "Pm-3m", "share_of_atoms": 0.222, "formation_energy_eV_per_atom": -0.392, "structure_is_from": "the Materials Project"}, {"formula": "NdPd2Tl", "space_group": "P6_3/mmc", "share_of_atoms": 0.222, "formation_energy_eV_per_atom": -0.685, "structure_is_from": "Alexandria"}], "energy_above_that_mixture_meV_per_atom": -38}, "measured": ["Measured at an unlisted temperature: a = 7.812 Å and c = 3.903 Å (Zeitschrift für Metallkunde 65, 40, 1974; COD 1523609). The relaxed volume is 2.7% larger. In the measured cell, the relaxed fractional coordinates put every atom within 0.14 Å of its measured place. One Tl atom's 2 nearest Tl in the measured crystal lie at a mean of 3.32 Å, and in the relaxed one the same atoms lie at a mean of 3.60 Å. One Pd atom's 6 nearest Tl in the measured crystal lie at a mean of 2.73 Å, and in the relaxed one the same atoms lie at a mean of 2.85 Å. Either the calculation or the measurement may be at fault, since published coordinates are often much less sure than the cell.", "Measured: volume 22.92 Å³/atom (diffraction)."], "notes_on_the_results": {"notes": ["DFT reaches this structure both by itself and after a learned potential has taken the relaxation's first steps. No distortion of lower symmetry was looked for, except any that an order of spins or orbitals brings, so the crystal may be unstable against one.", "The formation energy is relative to double hcp Nd, fcc Pd (ferromagnetic in r²SCAN, unlike the real metal; the moments lower it by about 10 meV per atom) and hcp Tl.", "Learned potentials relaxed some other structures of this formula and put them higher, and DFT didn't calculate them, so one may still be lower. The nearest is in space group Pnma, and is estimated to lie about 45 meV per atom higher.", "The relaxed crystal is itself among the listed phases, one from the Materials Project, and the Materials Project or the COD lists a sample in its space group.", "No lower state came from starting with parallel or opposed spins."]}, "run_times": {"relaxation_and_ground_state": ["Our DFT code, r²SCAN single point, 14 runs (9 atoms): from 11 s (225 k-points, light settings) to 36 s (225 k-points, spin-polarised, light settings) on 4 vCPUs (AMD EPYC), summing to 4.6 min.", "Our DFT code, r²SCAN single point, 6 runs (18 atoms, spin-polarised, light settings): from 10 s (5×5×5 k-mesh) to 31 s (180 k-points) on 16 vCPUs (AMD EPYC), summing to 2.0 min.", "Our DFT code, r²SCAN relaxation, 2 runs (9 atoms): 17 s (112 k-points, 4 steps) and 24 s (250 k-points, 6 steps) on 4 vCPUs (AMD EPYC).", "Our DFT code, r²SCAN relaxation (9 atoms, 637 k-points, 4 steps): 15 s on 16 vCPUs (AMD EPYC).", "Our DFT code, r²SCAN single point with band energies (9 atoms, 250 k-points, bands at 128 k-points): 13 s on 16 vCPUs (AMD EPYC)."]}}